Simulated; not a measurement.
{"formula": "ZrPd8Zn2", "space_group": "C2/m", "property": "orbital make-up of the electronic states", "method": {"name": "r²SCAN, with Löwdin's projections of the states", "program": "our DFT code", "known_error": "In our tests on 61 crystals, our DFT code and VASP agreed within 0.05 eV on a centre and 1 point on a share nine times in ten, but another choice of orbitals often changes a share by 10 to 60% of itself, and typically moves a centre by 0.1 eV, or by 0.3 for an early metal's d and 0.7 for a metal's p."}, "notes": ["Our DFT code projects the states on free atoms' orbitals, made orthogonal by Löwdin's method, and our own script averages over energy, so counts and shares are approximate.", "A shell's centre is the mean energy of the middle 80% of its filled states, over all its element's atoms, and its marks are the means around their 10% and 90% points. Its count includes its share of the bonds, so a formally empty shell has one too.", "In our tests against measurement (in arXiv:1505.05245 and arXiv:2007.11150), r²SCAN put the d states of Zn and Cd 1.6 to 3.2 eV too high.", "Energies are from the Fermi level, and states are counted down to −12 eV, or −17 for Zr 4d and Zn 3d. A shell may have gaps between its marks, so its centre is a mean and needn't be a level. Weight in a distant band can pull a mark far out, and the centre too.", "Densities of states are of both spins, and are converged to about 5%, except beside narrow peaks and in dips. Those at the Fermi level are averaged over about 0.1 eV, so beside a steep edge they take in its tail.", "The rest of the states lies in shells that aren't named, such as most elements' outer s, or in no orbital, as between the atoms. Most metals' empty p shells aren't projected on, so their neighbours' counts and shares take in part of that weight."], "structure": {"cell": {"a": 13.889, "b": 4.033, "c": 6.242, "beta": 108.04}, "sites": [["Zr", "2a", 0, 0, 0], ["Pd", "4i", 0.1002, 0, 0.4645], ["Pd", "4i", 0.1817, 0, 0.9251], ["Pd", "4i", 0.3558, 0, 0.7988], ["Pd", "4i", 0.4563, 0, 0.2728], ["Zn", "4i", 0.2777, 0, 0.352]], "relaxed_in": "r²SCAN", "starting_structure": "a calculated one from the Alexandria database"}, "values": {"filled_shells": {"Zr 4d": {"electrons_per_atom": 2.7, "centre_eV": -3.28, "lower_mark_eV": -4.9, "upper_mark_eV": -0.8}, "Pd 4d": {"electrons_per_atom": 9.4, "centre_eV": -2.9, "lower_mark_eV": -4.8, "upper_mark_eV": -1.1}, "Zn 3d": {"electrons_per_atom": 10.0, "centre_eV": -7.22, "lower_mark_eV": -7.4, "upper_mark_eV": -6.6}}, "states_at_the_fermi_level_per_eV_per_atom": 0.51, "mean_states_per_eV_per_atom_in_ranges_from_the_fermi_level": {"−1.5 to 0 eV": 0.93, "−0.3 to 0 eV": 0.39, "0 to 0.3 eV": 0.45, "0 to 1.5 eV": 0.4}, "shares_at_the_fermi_level_percent": {"Pd 4d": 47, "Zr 4d": 15, "the rest": 38}, "states_at_the_fermi_level_per_eV_per_atom_of_its_element": {"Zr 4d": 0.85, "Pd 4d": 0.33, "Zn 3d": 0.01}}, "ground_state": {"method": "r²SCAN", "program": "our DFT code", "energy_above_hull_meV_per_atom": 58, "magnetic_order": "none"}, "notes_on_the_results": {"notes": ["Within 1.5 eV of the Fermi level the density of states, per eV and atom and averaged over about 0.1 eV, is highest (1.71) at the lower end of that range. Within 1.5 eV of the Fermi level it is lowest (0.26) at the upper end of that range."]}, "run_times": {"this_property": ["Our DFT code, r²SCAN single point with density of states (11 atoms, 486 k-points, 3,179-point k-mesh for the density of states): 2.4 min on 16 vCPUs (Intel Xeon)."]}}